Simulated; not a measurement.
{"formula": "CaZrS3", "space_group": "Pnma", "property": "point defect", "of": {"defect": "S vacancy", "site": ["S", "4c", 0.4648, 0.25, 0.6253]}, "method": {"name": "DD-RSH-CAM supercell at one k-point, with the atoms held where r²SCAN left them after a search in PBEsol, and corrected for its size", "program": "VASP 6.6.1, with our DFT code for the band gap and the permittivities, and pydefect 0.10.1 for the correction", "known_error": "Seven anion vacancies' levels were 0.2 eV from measured ones on average."}, "notes": ["A shallow level's depth isn't the hybrid's own, since the model takes its mass and permittivity from the study in r²SCAN.", "The remaining notes are on the crystal's structure and ground state.", "The gap in r²SCAN is typically 20 to 30% too narrow, by our tests."], "caution": "Some of these results are doubtful; see the notes after them.", "values": {"host_band_gap_eV": 2.22, "stable_charges": [2, 1, 0], "further_charges_may_be_stable": true, "transition_levels": [{"charges": "+2/+1", "above_valence_band_eV": 2.21, "below_conduction_band_eV": 0.01, "kind": "shallow donor"}, {"charges": "+1/0", "above_valence_band_eV": 2.22, "below_conduction_band_eV": 0.0, "kind": "shallow donor"}]}, "structure": {"cell": {"a": 7.056, "b": 9.623, "c": 6.556}, "sites": [["Ca", "4c", 0.0921, 0.25, 0.4671], ["Zr", "4a", 0, 0, 0], ["S", "4c", 0.4648, 0.25, 0.6253], ["S", "8d", 0.1904, 0.5635, 0.683]], "relaxed_in": "r²SCAN", "starting_structure": "a calculated one from the Materials Project"}, "ground_state": {"method": "r²SCAN", "program": "our DFT code", "energy_above_hull_meV_per_atom": 29, "magnetic_order": "none"}, "notes_on_the_results": {"notes": ["Charges from +2 to 0 were calculated, in a supercell of 60 atoms whose images lie 9.6 Å apart. There, at one mean-value k-point, away from Γ, VASP relaxed six defect structures with PBEsol, and then, with r²SCAN, the best at each charge that the defect held. A relaxation stops, often at its first step in the second functional, once it is predicted to gain under 4 meV more in the first or 8 meV in the second, and that gain is counted. One that runs out of steps may have up to 50 meV left. The size correction (after Kumagai and Oba) uses a static permittivity of 45 to 46 by axis. Of two sites it is on the one that is lowest at a charge of +2, by 0.27 eV in PBEsol. Its other charges were started only there, and on another site its levels may differ.", "VASP then ran DD-RSH-CAM on two of the defect's structures and on the perfect cell, with the atoms held. Those are the states that were stable in r²SCAN or might become so, and the hybrid hasn't tested any other charge. The valence-band top is the perfect cell's highest level, moved by r²SCAN's step from its k-point to the true top, and the gap of 2.2 eV is DD-RSH-CAM's by our DFT code. DD-RSH-CAM's share of exact exchange falls from 100% at short range to 12% at long range, which is the inverse of the crystal's electronic permittivity, and is half way between at 0.4 Å. Where a band edge is made of d levels whose shell isn't full, DD-RSH-CAM's gap can be far too wide: by 1 to 3 eV in the monoxides from MnO to NiO (Liu et al., 2020, J. Phys.: Condens. Matter 32, 015502). In our tests it is 0.7 eV too wide in TiO₂, whose shell is empty, and in LiCoO₂, whose cobalt has no moment, it is 6.5 eV where HSE06 gives 4.2.", "As the Fermi level rises through the gap, the defect's charge goes from +2 to +1, then 0. (+2/+1) is shallow: no deeper state of its electron was found, and a hydrogen-like model with a calculated band mass of 0.53 free-electron masses binds it by roughly 0.014 eV. (+1/0) is shallow: no deeper state of its electron was found, and a hydrogen-like model with a calculated band mass of 0.53 free-electron masses binds it by under 0.01 eV. No negative state was found to be stable in the gap.", "Counting from the valence-band top, the study from r²SCAN's energies, in HSE06's gap of 2.0 eV, has (+2/+1) shallow, about 0.014 eV from the conduction-band bottom by a hydrogen-like model; (+1/0) shallow, under 0.01 eV from the conduction-band bottom by a hydrogen-like model.", "At a charge of +2, its 2 nearest Zr (at first 2.55 Å away) move about 0.35 Å outwards, and its 2 nearest Ca (at first 2.82 Å away) move about 0.15 Å outwards.", "In DD-RSH-CAM some of the charge is in a band at a charge of +1, so that state is left out.", "No run was made at a negative charge, since the search stops where PBEsol shows no level of the defect's own for more electrons, so such a state isn't ruled out.", "These further numbers aren't settled. A state at a charge of +1 isn't counted, since some of the charge is in a band. If it is counted, then by DD-RSH-CAM's own states, at +2 and +1, (+2/+1) lies 0.14 eV inside the conduction band. The energy of so spread an electron depends on the cell. At its one k-point, the perfect crystal's lowest empty level lies 0.40 eV above the conduction-band bottom, and the electron gains up to 0.20 eV by exchange with itself."]}, "run_times": {"this_property": ["Our DFT code, r²SCAN DFPT permittivity and Born charges with their ground state (20 atoms, 36 k-points, 210-point k-mesh for the density and further k-points of its own for the field's response): 2.0 min on 16 vCPUs (AMD EPYC).", "Our DFT code, RPA@r²SCAN dielectric matrix at one q-point with its ground state (20 atoms, 2 k-points, 1,857 empty bands, 150 eV screening cutoff): 66 s on 16 vCPUs (AMD EPYC).", "Our DFT code, DD-RSH-CAM single point (20 atoms, 24 k-points): 2.4 min on 16 vCPUs (AMD EPYC).", "Our DFT code, DD-RSH-CAM's screened stand-in single point with band energies (20 atoms, 24 k-points, bands at 5 k-points): 3.1 min on 16 vCPUs (AMD EPYC).", "Our DFT code, r²SCAN single point (20 atoms, 24 k-points): 12 s on 4 vCPUs (AMD EPYC).", "Our DFT code, HSE06 single point with band energies (20 atoms, 24 k-points, bands at 5 k-points): 3.0 min on 16 vCPUs (AMD EPYC).", "Our DFT code, r²SCAN single point with band energies (20 atoms, 54 k-points, bands at 4 k-points): 20 s on 4 vCPUs (AMD EPYC).", "Our DFT code, r²SCAN DFPT Γ-point phonons, permittivity and Born charges with their ground state (20 atoms, 36 k-points, 210-point k-mesh for the density and further k-points of its own for the field's response): 2.6 min on 16 vCPUs (AMD EPYC).", "pydefect, finite-size charge corrections, 8 runs: 2 to 3 s each on 4 vCPUs, summing to 17 s.", "Its runs, timed or not, include those on the perfect crystal, and the semilocal search for the defect's structures."]}}